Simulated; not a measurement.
{"material": "amorphous SiO₂/largely crystalline HfO₂ with an oxide layer of 50% La and 50% Ra", "family": "dipole layers between amorphous silica and largely crystalline hafnia", "design": {"dopant": "La", "codopant": "Ra", "share": 50}, "added_cations_1e14_per_cm2": {"La": 3.63, "Ra": 3.63}, "method": "Learned potentials made this structure. NEP89 quenched the two films, and PET-MAD relaxed them, and then, with every mass set to 25 u, melted the middle of the stack at 5000 K, held it at 3200 K for 4.5 ps, cooled it to 1400 K in 9 ps and then to 100 K, and relaxed it. r²SCAN at 500 eV (PAW, Γ point, dipole correction) then relaxed it for up to 12 steps, towards 0.12 eV/Å. Atoms tagged 0 stayed where the potentials put them, and those tagged 2 moved as one body. The undoped stacks' and crystalline oxides' values were calculated beforehand in the DFT code, with the same PAW files. A threshold shift is the vacuum step of a blank, which is the same stack with a layer of HfO₂, less this stack's.", "check_against_measurements": "This method missed its check: for six elements, differences between mean shifts were 0.32 V off, where 0.25 was allowed and predicting no change gives 0.44. That supports a large change's direction, and not its size. The other quantities are unchecked. No measured shift was compared for Ra.", "limits": "There is no silicon channel, gate metal or fixed charge, and the layer was put at the interface by hand. The potentials have no explicit long-range electrostatics. PET-MAD's energies favour large dipoles more than r²SCAN's do, so it probably exaggerates differences between layers. The slab's free faces can set its gap. The melt's height is fixed by an assumed volume for each oxide, which the added thickness mostly repeats.", "note": "This is one small glass. Its step scatters from glass to glass by 0.6 to 1.2 V, depending on the layer, so only the mean of many is a prediction. A state's shares are as the DFT code divides it among the atoms, and another division would give other shares.", "zero_of_the_shifts": "The blank only adds HfO₂ to HfO₂, which should shift nothing, yet its vacuum step lies 0.26 ± 0.05 V from that of the stack with no layer, for an unknown cause. So the zero of these shifts is unsure by about that much, and those from the blank were mostly more negative than the measured ones.", "threshold_shift_of_all_cells_V": {"mean": -1.103, "standard_error": 0.084, "cells": 127, "mean_from_the_stack_with_no_layer": -0.842}, "r2SCAN": {"vacuum_step_hafnia_less_silica_eV": -1.694, "slab_gap_eV": 3.725, "highest_filled_state_shares": {"O": 0.94, "Si": 0.03, "Hf": 0.0, "Ra": 0.02, "La": 0.0}, "lowest_empty_state_shares": {"O": 0.4, "Si": 0.0, "Hf": 0.59, "Ra": 0.0, "La": 0.01}, "threshold_shift_V": -0.001, "largest_force_left_eV_per_angstrom": 0.073, "dopants": {"La": {"effective_coordination_number": 5.21, "oxygen_bond_angstrom": 2.419, "share_of_its_oxygens_on_Si": 0.33, "share_of_its_oxygens_on_Hf": 0.67}, "Ra": {"effective_coordination_number": 5.47, "oxygen_bond_angstrom": 2.766, "share_of_its_oxygens_on_Si": 0.68, "share_of_its_oxygens_on_Hf": 0.36}}, "Si_O_Si_bridges": 43, "oxygens_on_one_Si": 10, "O_O_bonds": 0}, "structure_from_the_learned_potentials": {"cell_angstrom": [10.5, 10.5, 29.0], "elements": "O O O O O Si Si O O O O O O O Si O O Si O O O Si Si Si Si O O Si O O O Si O Si O O O O O O O Si O O O Si O Si O O Si Si O O Si O Si O O Si Si O O O Si O Si O O Si O Si O O O O Hf Hf O Hf Hf O O O O O O O O Hf O O Hf Hf O Hf O Hf Hf O O O Hf O Hf Hf O Hf O Hf O O O O Hf O Hf Hf O Hf O Hf O Hf O O O O O O O O O O O O O O O Hf Hf Hf O O O Ra Ra O Ra La O La O O O O O La O La Ra O", "tags": "000100001100000111100001011101001111100100100110101111101101001110011110211212212211111222212122211111211222112122121222111211122212112221212112111111111111111111", "positions_angstrom": [[8.595, 2.858, 5.007], [7.49, 2.323, 7.317], [4.572, 2.184, 7.601], [2.835, 6.065, 12.303], [8.938, 7.068, 8.258], [7.246, 3.088, 5.908], [4.482, 1.883, 6.012], [7.182, 4.684, 6.19], [9.227, 3.383, 11.849], [4.962, 0.083, 9.149], [0.291, 10.341, 7.671], [3.583, 8.041, 5.555], [9.866, 8.601, 5.965], [5.073, 6.066, 6.119], [10.054, 2.414, 5.609], [9.609, 5.909, 10.579], [0.964, 6.199, 8.971], [4.414, 1.626, 9.126], [5.281, 2.33, 10.3], [5.875, 2.416, 5.328], [7.478, 7.368, 6.157], [3.532, 6.531, 6.159], [8.811, 2.454, 8.239], [7.132, 6.453, 12.006], [6.568, 6.095, 6.693], [8.741, 3.73, 9.266], [2.789, 9.575, 10.273], [8.256, 2.215, 12.559], [2.935, 6.519, 7.679], [4.942, 5.804, 10.577], [10.207, 0.818, 5.271], [3.209, 9.513, 6.142], [0.384, 0.374, 10.048], [5.89, 6.703, 14.749], [2.843, 1.576, 9.586], [4.166, 3.753, 12.117], [8.771, 1.082, 9.078], [2.65, 5.409, 5.345], [6.499, 6.269, 8.314], [4.637, 1.264, 12.895], [4.184, 0.282, 5.767], [2.167, 3.931, 5.886], [2.864, 4.664, 9.953], [8.343, 9.506, 7.784], [10.048, 2.59, 7.219], [5.789, 6.827, 9.65], [1.941, 0.752, 12.071], [9.527, 10.202, 8.681], [7.398, 5.029, 11.314], [0.786, 3.398, 5.183], [3.671, 5.092, 11.32], [5.184, 2.466, 11.937], [10.045, 8.588, 9.761], [4.733, 8.044, 9.354], [10.093, 6.97, 9.39], [2.064, 4.099, 7.52], [3.923, 9.353, 9.114], [5.944, 6.324, 13.13], [1.741, 9.798, 5.547], [8.809, 4.483, 10.7], [8.673, 8.107, 6.989], [3.147, 9.31, 7.745], [9.262, 8.549, 14.858], [6.666, 2.768, 12.575], [8.858, 7.097, 14.383], [3.262, 2.797, 5.481], [2.335, 5.307, 8.591], [8.31, 0.745, 12.007], [6.803, 7.473, 10.776], [1.901, 0.54, 10.462], [8.346, 7.163, 12.826], [0.245, 10.005, 6.081], [4.24, 2.865, 23.927], [5.048, 4.361, 18.074], [2.716, 2.51, 19.734], [1.799, 2.864, 23.987], [9.473, 1.003, 19.833], [2.948, 4.614, 23.561], [9.448, 8.113, 21.973], [1.763, 6.21, 14.227], [0.36, 6.363, 22.463], [9.489, 9.868, 23.923], [5.374, 6.244, 20.152], [7.583, 1.381, 19.329], [10.173, 6.112, 14.354], [5.495, 9.906, 20.343], [5.155, 1.074, 18.191], [9.488, 2.868, 23.925], [7.047, 2.866, 23.98], [2.947, 1.113, 23.56], [6.728, 1.116, 22.162], [7.708, 4.226, 19.004], [8.194, 4.615, 23.554], [3.996, 4.644, 19.87], [1.798, 9.862, 23.986], [0.361, 2.865, 22.457], [9.451, 1.122, 21.969], [1.236, 2.965, 18.474], [4.018, 0.965, 19.912], [7.279, 10.482, 16.591], [1.941, 5.983, 16.252], [10.342, 2.905, 20.246], [2.947, 8.112, 23.563], [8.611, 9.602, 18.862], [1.639, 6.428, 18.355], [5.61, 6.366, 22.453], [6.724, 4.616, 22.163], [8.195, 8.114, 23.555], [8.363, 6.694, 19.389], [3.42, 4.273, 16.275], [4.2, 1.116, 21.975], [2.845, 6.385, 20.084], [7.048, 6.366, 23.978], [4.241, 9.868, 23.932], [9.742, 8.146, 19.761], [4.199, 8.12, 21.976], [4.127, 8.094, 19.763], [8.197, 1.116, 23.552], [1.476, 1.114, 22.171], [0.363, 9.863, 22.456], [0.255, 6.392, 20.296], [9.338, 4.883, 19.874], [1.8, 2.894, 16.582], [5.61, 2.865, 22.454], [0.321, 8.013, 18.062], [3.046, 9.822, 19.466], [0.066, 4.694, 18.276], [1.474, 4.616, 22.175], [1.8, 6.363, 23.993], [4.243, 6.366, 23.929], [0.12, 9.918, 20.388], [7.048, 9.866, 23.981], [5.024, 5.679, 15.648], [5.689, 8.365, 18.293], [9.445, 4.621, 21.97], [4.196, 4.619, 21.973], [9.489, 6.365, 23.934], [5.289, 2.909, 20.303], [1.476, 8.11, 22.174], [6.689, 10.116, 18.45], [5.609, 9.866, 22.457], [6.404, 2.819, 18.435], [10.414, 1.395, 18.099], [6.726, 8.116, 22.164], [2.375, 8.05, 14.227], [3.369, 9.366, 16.338], [9.587, 3.81, 15.786], [5.433, 8.227, 14.865], [10.13, 9.615, 12.318], [9.872, 10.022, 16.513], [7.55, 6.466, 15.237], [6.547, 6.227, 17.985], [1.104, 0.321, 15.294], [8.574, 2.181, 14.166], [4.269, 2.559, 15.564], [2.637, 4.585, 18.292], [7.13, 3.0, 16.598], [6.348, 1.563, 15.042], [3.246, 7.554, 17.984], [2.421, 1.92, 14.109], [4.128, 8.785, 12.505], [2.451, 4.304, 14.418]]}, "structure_after_r2SCAN": {"cell_angstrom": [10.5, 10.5, 29.0], "elements": "O O O O O Si Si O O O O O O O Si O O Si O O O Si Si Si Si O O Si O O O Si O Si O O O O O O O Si O O O Si O Si O O Si Si O O Si O Si O O Si Si O O O Si O Si O O Si O Si O O O O Hf Hf O Hf Hf O O O O O O O O Hf O O Hf Hf O Hf O Hf Hf O O O Hf O Hf Hf O Hf O Hf O O O O Hf O Hf Hf O Hf O Hf O Hf O O O O O O O O O O O O O O O Hf Hf Hf O O O Ra Ra O Ra La O La O O O O O La O La Ra O", "tags": "000100001100000111100001011101001111100100100110101111101101001110011110211212212211111222212122211111211222112122121222111211122212112221212112111111111111111111", "positions_angstrom": [[8.595, 2.858, 5.007], [7.49, 2.323, 7.317], [4.572, 2.184, 7.601], [2.946, 6.129, 12.219], [8.938, 7.068, 8.258], [7.246, 3.088, 5.908], [4.482, 1.883, 6.012], [7.182, 4.684, 6.19], [9.356, 3.384, 11.693], [4.986, 0.071, 9.139], [0.291, 10.341, 7.671], [3.583, 8.041, 5.555], [9.866, 8.601, 5.965], [5.073, 6.066, 6.119], [10.054, 2.414, 5.609], [9.669, 5.949, 10.54], [0.978, 6.224, 8.947], [4.472, 1.622, 9.111], [5.384, 2.343, 10.243], [5.875, 2.416, 5.328], [7.478, 7.368, 6.157], [3.532, 6.531, 6.159], [8.811, 2.454, 8.239], [7.304, 6.55, 11.955], [6.568, 6.095, 6.693], [8.729, 3.782, 9.197], [2.813, 9.645, 10.296], [8.401, 2.261, 12.469], [2.935, 6.519, 7.679], [5.051, 5.765, 10.539], [10.207, 0.818, 5.271], [3.209, 9.513, 6.142], [0.444, 0.445, 10.02], [6.148, 6.875, 14.676], [2.902, 1.631, 9.533], [4.262, 3.766, 12.066], [8.781, 1.089, 9.082], [2.65, 5.409, 5.345], [6.499, 6.269, 8.314], [4.805, 1.3, 12.822], [4.184, 0.282, 5.767], [2.167, 3.931, 5.886], [2.901, 4.683, 9.942], [8.343, 9.506, 7.784], [10.048, 2.59, 7.219], [5.808, 6.86, 9.644], [2.035, 0.963, 12.009], [9.527, 10.202, 8.681], [7.509, 5.092, 11.316], [0.786, 3.398, 5.183], [3.756, 5.114, 11.278], [5.328, 2.513, 11.871], [10.057, 8.646, 9.714], [4.719, 8.027, 9.416], [10.122, 7.024, 9.363], [2.064, 4.099, 7.52], [3.905, 9.375, 9.119], [6.12, 6.466, 13.076], [1.741, 9.798, 5.547], [8.877, 4.521, 10.631], [8.673, 8.107, 6.989], [3.147, 9.31, 7.745], [9.515, 8.63, 14.808], [6.811, 2.836, 12.473], [9.09, 7.199, 14.29], [3.262, 2.797, 5.481], [2.335, 5.307, 8.591], [8.392, 0.758, 12.014], [6.862, 7.528, 10.72], [1.956, 0.636, 10.429], [8.538, 7.273, 12.739], [0.245, 10.005, 6.081], [4.702, 3.111, 23.782], [5.512, 4.617, 17.999], [3.163, 2.718, 19.592], [2.261, 3.11, 23.843], [9.905, 1.228, 19.691], [3.41, 4.859, 23.417], [9.91, 8.359, 21.829], [1.972, 6.392, 14.124], [0.822, 6.609, 22.319], [9.951, 10.114, 23.779], [5.832, 6.492, 20.042], [8.021, 1.621, 19.203], [10.395, 6.213, 14.256], [5.952, 10.163, 20.217], [5.604, 1.311, 18.042], [9.95, 3.114, 23.781], [7.509, 3.111, 23.836], [3.409, 1.359, 23.416], [7.19, 1.362, 22.018], [8.191, 4.462, 18.81], [8.656, 4.861, 23.41], [4.443, 4.893, 19.734], [2.26, 10.108, 23.842], [0.823, 3.111, 22.313], [9.913, 1.368, 21.825], [1.657, 3.191, 18.358], [4.469, 1.192, 19.76], [7.751, 10.672, 16.482], [2.28, 6.233, 16.142], [10.798, 3.14, 20.126], [3.409, 8.358, 23.419], [9.033, 9.837, 18.791], [2.082, 6.652, 18.204], [6.072, 6.612, 22.309], [7.186, 4.862, 22.019], [8.657, 8.36, 23.411], [8.836, 6.932, 19.229], [3.74, 4.478, 16.108], [4.662, 1.362, 21.831], [3.292, 6.617, 19.966], [7.51, 6.612, 23.834], [4.703, 10.114, 23.788], [10.21, 8.39, 19.614], [4.661, 8.365, 21.832], [4.576, 8.318, 19.606], [8.659, 1.362, 23.408], [1.938, 1.36, 22.027], [0.825, 10.109, 22.312], [0.716, 6.633, 20.16], [9.789, 5.133, 19.718], [2.151, 3.081, 16.473], [6.072, 3.111, 22.31], [0.788, 8.266, 17.927], [3.508, 10.048, 19.317], [0.497, 4.927, 18.136], [1.936, 4.862, 22.031], [2.262, 6.609, 23.849], [4.705, 6.612, 23.785], [0.584, 10.159, 20.252], [7.51, 10.112, 23.837], [5.291, 5.862, 15.579], [6.147, 8.594, 18.185], [9.907, 4.867, 21.826], [4.658, 4.865, 21.829], [9.951, 6.61, 23.79], [5.738, 3.14, 20.186], [1.938, 8.356, 22.03], [7.122, 10.35, 18.32], [6.071, 10.112, 22.313], [6.842, 3.065, 18.324], [10.818, 1.632, 17.967], [7.188, 8.362, 22.02], [2.569, 8.216, 14.05], [3.631, 9.525, 16.164], [9.922, 3.908, 15.723], [5.73, 8.407, 14.795], [10.363, 9.71, 12.333], [10.222, 10.204, 16.366], [7.789, 6.596, 15.161], [6.986, 6.46, 17.844], [1.322, 0.545, 15.094], [8.769, 2.344, 14.057], [4.594, 2.79, 15.413], [3.068, 4.802, 18.167], [7.466, 3.167, 16.467], [6.632, 1.71, 14.976], [3.719, 7.732, 17.853], [2.684, 2.122, 13.968], [4.491, 8.942, 12.395], [2.706, 4.493, 14.341]]}, "run_times": ["melt and quench of 2 cells with the learned potential PET-MAD, 64 runs (162 atoms): 2,928 to 5,736 s each on 4 vCPUs (AMD EPYC, Intel Xeon).", "r²SCAN relaxation, 128 runs (162 atoms): 255 to 2,929 s each on 16 vCPUs (AMD EPYC, Intel Xeon).", "HSE06 single point, 4 runs (162 atoms): 498 to 577 s each on 16 vCPUs (AMD EPYC)."]}